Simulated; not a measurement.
{"formula": "InAl3P4", "space_group": "P-43m", "property": "phonon-limited carrier mobility", "of": {"carriers": "electrons"}, "method": {"name": "Iterated Boltzmann equation with all phonons and electron–phonon matrix elements in PBEsol at the structure given, dipoles and quadrupoles included, on bands that our own script fitted to HSE06's, with spin–orbit coupling in the bands but not in the permittivities", "program": "ABINIT 10.8.3, and our DFT code for HSE06's bands", "known_error": "It leaves out defects, dopants and two-phonon scattering, and in our tests on ten mobilities it gave 0.7 to 3.2 times the measured value, and typically 1.7 times."}, "notes": ["The mobility is the ordered model's. Order can split the bands' edges, and scattering by disorder is left out, so the disordered alloy's may be several times lower.", "The permittivities are PBEsol's, with its gap widened by 0.76 eV, as much as HSE06 widens it between PBEsol's edges. 1/ε∞ − 1/ε₀, together with the polar phonons' energy, sets how strongly those of long wavelength scatter. The polar phonons that scatter most may lie below the highest. At shorter wavelengths the scattering keeps more of PBEsol's own screening.", "The remaining notes are on the crystal's structure and ground state.", "The gap in r²SCAN is typically 20 to 30% too narrow, by our tests."], "structure": {"cell": {"a": 5.58}, "sites": [["In", "1a", 0, 0, 0], ["Al", "3c", 0, 0.5, 0.5], ["P", "4e", 0.261, 0.261, 0.261]], "relaxed_in": "r²SCAN", "starting_structure": "an ordered model of a disordered alloy, made by putting other elements into a structure from the Materials Project or the Crystallography Open Database and relaxing it with the learned potential PET-OMat"}, "values": {"drift_mobility_300K_cm2_per_V_s": 280, "weighted_mobility_300K_cm2_per_V_s": 220, "diffusion_coefficient_300K_cm2_per_s": 7.2, "momentum_relaxation_time_300K_fs": 71, "acoustic_branches_share_of_resistance_to_nearest_5_percent": 15, "conductivity_mass_300K_in_electron_masses": 0.44, "density_of_states_mass_of_all_valleys_300K_in_electron_masses": 0.84, "effective_density_of_states_300K_1e19_per_cm3": 1.9, "modelled_seebeck_coefficient_at_1e18_per_cm3_300K_microvolt_per_K": -430, "modelled_highest_power_factor_300K_microwatt_per_cm_K2": 27, "electronic_permittivity": 7.9, "static_permittivity": 10.2, "highest_phonon_energy_meV": 58}, "ground_state": {"method": "r²SCAN", "program": "our DFT code", "energy_above_hull_meV_per_atom": 12, "magnetic_order": "none"}, "notes_on_the_results": {"notes": ["The electrons lie in one valley at Γ. The band nearest the gap holds 67% of the electrons, and the next bands hold the rest.", "The Seebeck coefficient and the power factor are from a model with these carriers alone, in which the conductivity is a power of the energy, fitted to the Boltzmann equation's solution. The power factor is the highest within the doping that the model covers, at about 3 × 10¹⁹ per cm³. The model leaves out scattering by dopants, screening by their carriers, and phonon drag. In our tests on 19 samples of seven crystals, within the doping that it covers, the model gave 0.3 to 1.4 times the measured Seebeck coefficients, and typically 0.8 times. It gave 1.2 to 6 times four measured power factors. With a third as many wavevectors the power factor is 9% higher.", "With PBEsol's own bands (conductivity mass 0.52 mₑ) and electronic permittivity (9.0), the mobility would be about 0.78 times as high. With a third as many wavevectors for the carriers, the mobility is 3% higher."]}, "run_times": {"this_property": ["ABINIT, PBEsol search for band valleys with its ground state (8 atoms, bands with spin–orbit coupling): 6.5 min on 32 vCPUs (Intel Xeon).", "ABINIT, PBEsol DFPT electron–phonon coupling with its ground state and iterative Boltzmann mobilities (8 atoms, 3×3×3 q-mesh, k-meshes up to 48×48×48 near the band edge, bands with spin–orbit coupling): 67 min on 60 vCPUs (Intel Xeon)."]}}